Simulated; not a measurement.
{"material": "amorphous Si₁₀Ge₇Se₈₃", "family": "selector and phase-change alloys", "design": {"base": "Se", "second": "Ge", "second_percent": 7, "third": "Si", "third_percent": 10, "fourth": null, "fourth_percent": 0}, "nominal_atomic_percent": {"Ge": 7.0, "Se": 83.0, "Si": 10.0}, "method": "One cell of this glass, which learned potentials quenched from the melt and DFT then relaxed. One cell's values scatter about the glass's. The melts were cooled under a load, which was chosen to bring six trial glasses near their measured densities. So fast a quench leaves more disorder than a real glass has, and the composition may really crystallise or unmix. VASP then calculated the cells in r²SCAN+rVV10 at one k-point, without spin. A cell counts as relaxed if no force is over 0.15 eV/Å. A learned potential proposes how the ions follow a strain or a field, and directions in which it slides are pinned. That can leave one cell's modulus a fifth too high. The moduli are Voigt's averages, an upper bound. Neighbours are counted within 0.4 Å of the sum of their covalent radii but not across four-membered rings, and their means are over the atoms. The mean bond length averages each kind of bond's median. The formation energy is from the elements' crystals and molecules, whose runs had their own cutoff and k-meshes, with no correction. The electrons' responses are plain r²SCAN's. The spectrum is of independent electrons on a finer mesh, with the empty bands raised by HSE06's shift. Tauc's line is fitted where α is 100,000 to 400,000 per cm. The index is at 1550 nm, from that spectrum alone. The index leaves out the defects' absorption, below the Tauc gap or under 0.25 eV in r²SCAN. A nearly gapless cell's index can be a fifth from the others'.", "check_against_measurements": {"summary": "Against measurements on chalcogenide films and glasses, this method's mean error, and its root-mean-square error in a change, were: density 3% low and 4% (32 cases, and 1 with no value); Young's modulus 14% low and 20% (32 cases); index 7% high and 11% (18 cases); dielectric constant κ 4% high and 24% (8 cases, and 2 with no value); Tauc gap 22% low and 29% (27 cases). Over amorphous materials of all sorts, they were 1% high and 2% for 50 bond lengths, and 1% high and 13% for 53 coordination numbers. Between like materials the Tauc gap did no better than predicting no change. There were too few cases to judge dielectric constant κ. No formation energy or thermal conductivity was compared.", "properties": {"density": {"bar": "met", "least_change_taken_as_resolved": "10%"}, "Young's modulus": {"bar": "missed, with an error in a change of 20%, against a bar of 13% and 44% for predicting no change", "least_change_taken_as_resolved": "22%"}, "refractive index": {"bar": "missed, with an error in a change of 11%, against a bar of 3.5% and 22% for predicting no change", "least_change_taken_as_resolved": "13%"}, "mean bond length": {"bar": "missed, with an error in a change of 2.7% among films, against a bar of 2% and 22% for predicting no change", "least_change_taken_as_resolved": "4%"}, "mean coordination number": {"bar": "missed, with an error in a change of 13% (15% among films), against a bar of 10% and 69% for predicting no change", "least_change_taken_as_resolved": "17%"}}, "failed": {"Tauc gap, between like materials": "an error in a change of 29%, against a bar of 9% and 24% for predicting no change"}}, "atoms_in_the_cell": {"Ge": 7, "Se": 83, "Si": 10}, "density_g_per_cm3": 3.953, "youngs_modulus_gpa": 11.262, "mean_coordination": 2.34, "mean_bond_length_angstrom": 2.34, "formation_energy_ev_per_atom": -0.117, "static_dielectric_constant": 6.84, "refractive_index": 2.373, "tauc_gap_ev": 1.705, "bulk_modulus_gpa": 9.196, "shear_modulus_gpa": 4.345, "electronic_dielectric_constant": 5.666, "hse06_gap_between_levels_at_gamma_ev": 1.872, "failures": [], "structure_from_the_learned_potential": {"cubic_cell_side_angstrom": 14.442, "positions_angstrom": {"Ge": [[10.119, 11.957, 10.892], [12.741, 9.073, 4.459], [11.68, 2.772, 2.97], [0.349, 4.125, 7.962], [6.88, 3.506, 10.936], [13.09, 5.52, 10.081], [0.894, 10.683, 4.305]], "Se": [[6.685, 7.732, 12.99], [6.75, 1.508, 0.464], [12.793, 0.748, 3.486], [4.397, 7.257, 3.342], [8.232, 13.545, 3.435], [9.046, 5.501, 5.044], [12.023, 8.855, 6.727], [8.363, 10.896, 12.132], [12.937, 13.09, 6.669], [7.625, 0.049, 9.689], [8.363, 4.046, 12.721], [6.97, 3.867, 0.123], [12.335, 0.41, 12.636], [7.286, 2.258, 6.174], [2.407, 0.57, 4.377], [9.447, 14.142, 6.997], [0.986, 8.214, 8.225], [13.626, 1.916, 11.288], [11.889, 3.473, 0.706], [1.176, 5.465, 6.2], [3.918, 6.609, 14.389], [10.269, 10.989, 8.758], [5.568, 2.338, 4.598], [3.688, 0.084, 1.186], [13.14, 8.743, 0.017], [5.953, 11.043, 2.115], [0.459, 5.218, 13.976], [0.935, 9.206, 0.754], [3.678, 13.689, 13.394], [5.264, 10.24, 10.736], [6.164, 1.198, 11.101], [9.385, 2.315, 3.314], [5.201, 12.96, 5.124], [12.816, 7.805, 10.583], [3.151, 2.557, 8.127], [5.34, 6.711, 9.549], [8.873, 0.663, 14.384], [1.424, 10.613, 13.447], [0.439, 13.17, 10.387], [9.68, 14.33, 10.911], [4.825, 4.768, 10.79], [8.25, 11.391, 2.45], [3.743, 10.376, 8.946], [8.878, 8.736, 5.633], [5.862, 12.947, 13.302], [8.268, 3.99, 9.067], [0.439, 1.518, 0.563], [2.473, 11.543, 2.75], [11.673, 14.035, 1.763], [7.908, 10.685, 8.569], [12.608, 7.071, 1.51], [10.767, 12.894, 5.542], [4.043, 7.597, 5.645], [12.508, 4.735, 7.903], [10.864, 1.555, 7.17], [3.089, 3.784, 1.958], [12.57, 4.522, 4.236], [1.834, 11.717, 6.222], [6.705, 7.408, 2.807], [0.894, 4.789, 10.2], [0.577, 8.346, 4.265], [4.202, 0.513, 7.77], [11.135, 8.068, 3.05], [0.282, 4.151, 3.185], [1.215, 0.767, 11.339], [3.293, 2.938, 13.033], [1.765, 9.547, 9.97], [9.14, 7.532, 10.126], [13.841, 9.951, 7.635], [12.085, 11.187, 12.043], [13.116, 11.351, 3.816], [6.516, 4.069, 7.539], [7.744, 6.713, 6.453], [0.285, 12.612, 14.125], [3.548, 5.446, 6.409], [12.45, 0.269, 8.328], [7.622, 10.566, 6.253], [3.059, 7.684, 12.409], [11.42, 4.724, 11.591], [10.197, 7.837, 13.463], [0.86, 1.852, 7.699], [5.675, 10.805, 14.265], [7.75, 5.355, 2.956]], "Si": [[8.579, 8.612, 12.035], [2.637, 1.987, 0.584], [10.893, 6.958, 11.482], [2.675, 4.739, 14.332], [5.103, 8.05, 11.384], [13.523, 12.931, 12.216], [2.992, 12.79, 4.58], [14.127, 3.627, 0.994], [4.384, 0.618, 5.507], [9.541, 0.387, 2.086]]}}, "structure_relaxed_by_dft": {"cubic_cell_side_angstrom": 14.558, "positions_angstrom": {"Ge": [[10.225, 12.065, 10.999], [12.79, 9.119, 4.5], [11.776, 2.818, 2.928], [0.424, 4.091, 8.056], [6.985, 3.524, 10.972], [13.199, 5.567, 10.078], [0.866, 10.707, 4.312]], "Se": [[6.821, 7.793, 13.108], [6.789, 1.511, 0.327], [12.818, 0.782, 3.527], [4.166, 7.595, 3.505], [8.16, 13.824, 3.564], [8.768, 5.492, 4.831], [12.09, 8.97, 6.795], [8.405, 10.985, 12.151], [13.03, 13.228, 6.716], [7.816, 0.121, 9.738], [8.54, 3.979, 12.721], [7.245, 3.815, 0.092], [12.508, 0.419, 12.851], [7.332, 2.202, 6.304], [2.478, 0.489, 4.393], [9.554, 14.3, 7.036], [0.946, 8.22, 8.29], [13.788, 1.956, 11.519], [12.08, 3.478, 0.653], [1.258, 5.456, 6.313], [4.03, 6.633, 0.043], [10.405, 11.159, 8.839], [5.712, 2.213, 4.624], [3.699, 14.555, 1.17], [13.315, 8.703, 14.553], [5.881, 11.371, 2.105], [0.576, 5.261, 14.168], [0.966, 9.282, 0.763], [3.713, 13.798, 13.463], [5.241, 10.248, 10.843], [6.256, 1.21, 11.092], [9.458, 2.452, 3.244], [5.21, 12.941, 5.192], [12.909, 7.862, 10.562], [3.288, 2.536, 8.156], [5.358, 6.701, 9.686], [8.907, 0.545, 14.541], [1.474, 10.707, 13.592], [0.398, 13.303, 10.477], [9.805, 14.439, 11.063], [4.903, 4.757, 10.938], [8.152, 11.644, 2.685], [3.805, 10.178, 8.997], [9.003, 8.885, 5.646], [5.91, 13.084, 13.341], [8.256, 4.111, 9.05], [0.509, 1.528, 0.653], [2.422, 11.613, 2.746], [11.653, 14.146, 1.87], [8.039, 10.765, 8.684], [12.686, 7.101, 1.533], [10.873, 13.029, 5.633], [4.005, 7.727, 5.842], [12.712, 4.727, 7.892], [10.989, 1.623, 7.21], [3.137, 3.787, 2.07], [12.658, 4.592, 4.19], [1.831, 11.724, 6.236], [6.462, 7.841, 2.963], [0.868, 4.779, 10.317], [0.499, 8.365, 4.296], [4.281, 0.459, 7.787], [11.192, 8.134, 3.042], [0.277, 4.154, 3.259], [1.218, 0.755, 11.447], [3.399, 2.935, 13.253], [1.805, 9.405, 10.084], [9.209, 7.661, 10.147], [13.96, 10.016, 7.68], [12.154, 11.303, 12.195], [13.206, 11.391, 3.851], [6.432, 4.009, 7.599], [7.784, 6.866, 6.313], [0.326, 12.72, 14.212], [3.638, 5.487, 6.434], [12.58, 0.333, 8.349], [7.728, 10.685, 6.372], [3.182, 7.695, 12.624], [11.462, 4.79, 11.516], [10.329, 7.928, 13.467], [0.978, 1.828, 7.792], [5.751, 10.966, 14.376], [7.453, 5.779, 2.748]], "Si": [[8.672, 8.707, 12.088], [2.713, 1.98, 0.675], [10.975, 7.038, 11.468], [2.781, 4.75, 14.553], [5.199, 8.051, 11.526], [13.623, 13.033, 12.336], [3.001, 12.804, 4.605], [14.313, 3.649, 1.037], [4.459, 0.528, 5.521], [9.532, 0.435, 2.16]]}}, "run_times": ["melt and quench on a learned NEP in LAMMPS, and an anneal on PET-MAD-S 1.6, 6 runs (100 atoms): 1,107 to 1,192 s each on 4 vCPUs (AMD EPYC).", "r²SCAN+rVV10 relaxation in VASP, 6 runs (100 atoms): 526 to 2,785 s each on 16 vCPUs (AMD EPYC, Intel Xeon).", "r²SCAN response to a field in VASP, 4 runs (100 atoms): 1,369 to 2,856 s each on 16 vCPUs (AMD EPYC, Intel Xeon).", "r²SCAN+rVV10 force constants in VASP, 4 runs (100 atoms): 546 to 758 s each on 16 vCPUs (AMD EPYC).", "r²SCAN+rVV10 elastic constants in VASP, 6 runs (100 atoms): 775 to 1,656 s each on 16 vCPUs (AMD EPYC).", "HSE06 levels in VASP, 4 runs (100 atoms): 158 to 520 s each on 16 vCPUs (AMD EPYC, Intel Xeon).", "r²SCAN optical spectrum in VASP, 4 runs (100 atoms): 701 to 954 s each on 16 vCPUs (AMD EPYC, Intel Xeon)."]}